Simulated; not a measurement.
{"formula": "ZrNbSi2", "space_group": "Pmc2_1", "property": "Bader charges", "method": {"name": "r²SCAN, with Bader's analysis of the density", "program": "our DFT code", "known_error": "In our tests on over 100 crystals, our DFT code's and VASP's mean charges of an element differed by 0.01 e in the median, and by about 0.3 e at most, in perchlorates, where our DFT code's match a calculation with all the electrons."}, "notes": ["Sites are numbered by element in the order of the structure's list, and are given only where an element's atoms differ by 0.05 e or more.", "A Bader charge is not an oxidation state: in a salt it's usually smaller, and in an alloy it also counts how the atoms share the space.", "Our own script averages the atoms' charges, and gives any maximum of the density on a bond between two like atoms of a non-metal or metalloid to those atoms.", "Electrons between the atoms, as in an electride, count as an atom's unless the density has a maximum there."], "structure": {"cell": {"a": 3.764, "b": 5.171, "c": 6.759}, "sites": [["Zr", "2a", 0, 0.1223, 0], ["Nb", "2b", 0.5, 0.3716, 0.3518], ["Si", "2a", 0, 0.3899, 0.632], ["Si", "2b", 0.5, 0.1187, 0.7184]], "relaxed_in": "r²SCAN", "starting_structure": "a calculated one from the Alexandria database"}, "values": {"mean_charges_e": {"Zr": 1.39, "Nb": 0.84, "Si": -1.12}, "charges_of_unlike_sites_e": {"Si1": -1.06, "Si2": -1.18}, "mean_basin_volumes_Å3": {"Zr": 13.9, "Nb": 16.0, "Si": 17.9}}, "ground_state": {"method": "r²SCAN", "program": "our DFT code", "energy_above_hull_meV_per_atom": 97, "magnetic_order": "none"}, "run_times": {"this_property": ["Our DFT code, r²SCAN single point with Bader charges (8 atoms, 660 k-points): 34 s on 4 vCPUs (AMD EPYC)."]}}